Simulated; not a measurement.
{"formula": "Al19CrO30", "space_group": "P1", "property": "band gap and magnetic moments under pressure", "method": {"name": "r²SCAN+U (U = 1 eV on Cr), from cells of slightly less and more volume with the shape and atoms relaxed, at 0 K", "program": "dft", "known_error": "In our tests of r²SCAN on nine mostly stiff crystals without moments, the gap's dE/d ln V was on average 1.0 eV from the measured one and its dE/dP 7 meV per GPa, though a soft crystal's error per GPa can be many times that, and those tests say nothing of a magnet's slopes."}, "notes": ["The remaining notes are on the crystal's structure and ground state.", "In our tests on oxides, the gap in r²SCAN with a U missed measured ones by 0.5 eV on average, and was about as often too wide as too narrow.", "r²SCAN+U can choose the wrong magnetic order, or give one to a crystal that really has none."], "caution": "The crystal's structure or ground state is in some doubt; see the notes after the results.", "structure": {"cell": {"a": 4.771, "b": 5.141, "c": 19.774, "alpha": 85.64, "beta": 89.98, "gamma": 62.36}, "sites": [["Al", "1a", 0, 0, 0], ["Al", "1a", 0.0115, 0.9723, 0.857], ["Al", "1a", 0.0989, 0.7982, 0.2991], ["Al", "1a", 0.1137, 0.7684, 0.1588], ["Al", "1a", 0.1986, 0.598, 0.5979], ["Al", "1a", 0.2134, 0.5687, 0.4576], ["Al", "1a", 0.3126, 0.3681, 0.7563], ["Al", "1a", 0.3985, 0.1983, 0.1996], ["Al", "1a", 0.4147, 0.1693, 0.0596], ["Al", "1a", 0.4987, 0.9982, 0.4982], ["Al", "1a", 0.5133, 0.9687, 0.358], ["Al", "1a", 0.598, 0.8002, 0.7969], ["Al", "1a", 0.6133, 0.7686, 0.6566], ["Al", "1a", 0.6987, 0.5982, 0.0997], ["Al", "1a", 0.716, 0.5701, 0.9592], ["Al", "1a", 0.7986, 0.3982, 0.3987], ["Al", "1a", 0.8136, 0.3687, 0.2584], ["Al", "1a", 0.8985, 0.1979, 0.6976], ["Al", "1a", 0.9132, 0.1686, 0.5572], ["Cr", "1a", 0.2967, 0.4056, 0.8981], ["O", "1a", 0.0496, 0.2835, 0.478], ["O", "1a", 0.0724, 0.5447, 0.2403], ["O", "1a", 0.0786, 0.1446, 0.3398], ["O", "1a", 0.1331, 0.4225, 0.1184], ["O", "1a", 0.14, 0.022, 0.2178], ["O", "1a", 0.1581, 0.285, 0.9822], ["O", "1a", 0.2508, 0.8826, 0.0796], ["O", "1a", 0.2702, 0.1395, 0.8358], ["O", "1a", 0.2829, 0.7521, 0.9401], ["O", "1a", 0.3335, 0.0226, 0.715], ["O", "1a", 0.3384, 0.6253, 0.8142], ["O", "1a", 0.3621, 0.8833, 0.5774], ["O", "1a", 0.45, 0.483, 0.6772], ["O", "1a", 0.4723, 0.7446, 0.4394], ["O", "1a", 0.4785, 0.3444, 0.539], ["O", "1a", 0.5336, 0.6222, 0.3173], ["O", "1a", 0.5397, 0.2222, 0.4169], ["O", "1a", 0.5626, 0.4833, 0.1791], ["O", "1a", 0.6498, 0.0835, 0.2788], ["O", "1a", 0.6699, 0.3468, 0.0406], ["O", "1a", 0.6788, 0.945, 0.1405], ["O", "1a", 0.7408, 0.8243, 0.0179], ["O", "1a", 0.7509, 0.2208, 0.9178], ["O", "1a", 0.7611, 0.0844, 0.7772], ["O", "1a", 0.84, 0.6934, 0.8781], ["O", "1a", 0.8725, 0.9444, 0.6387], ["O", "1a", 0.878, 0.5453, 0.7384], ["O", "1a", 0.9334, 0.8222, 0.5165], ["O", "1a", 0.9393, 0.4225, 0.6161], ["O", "1a", 0.9622, 0.6835, 0.3784]], "relaxed_in": "r²SCAN+U (U = 1 eV on Cr)", "starting_structure": "a calculated one from the Materials Project"}, "values": {"gap_slope_with_pressure_meV_per_GPa": 12.1, "gap_slope_with_log_volume_eV": -3.1, "least_direct_gap_slope_with_log_volume_eV": null, "log_moment_slope_with_log_volume": 0.12, "hydrostatic_bulk_modulus_GPa": 255}, "ground_state": {"method": "r²SCAN+U", "program": "dft", "energy_above_hull_meV_per_atom": 5, "band_gap_eV": 4.14, "magnetic_order": "ferromagnetic", "kind_of_order_is_decided_in_this_method": false}, "notes_on_the_results": {"notes": ["With 2% less and more volume (steps of 0.02 in ln V), and the shape and atoms relaxed, in the same magnetic order, the pressure changes by +5.31 and −4.90 GPa, which is a bulk modulus of 255 GPa. Each 1% of volume changes a by 0.32%, b by 0.35% and c by 0.33%, and the angles too.", "The r²SCAN+U gap changes by +62 meV when squeezed and by −62 meV when stretched, so dE/d ln V is −3.10 eV and dE/dP is 12.1 meV per GPa.", "The least direct gap is given no slope, since the cell folds the bands of a smaller one.", "The integral of the spin density's size, which is 0.06 μB per atom, changes by −0.24% when squeezed and by +0.25% when stretched, so d ln m/d ln V is 0.12. The net moment doesn't change.", "The remaining notes are on the crystal's structure and ground state.", "The magnetic order is undecided, since the lowest states are too close to rank with confidence.", "The gap depends on the order: in r²SCAN+U and on the same k-points, another state, with opposed spins and no net moment, has a gap that is 0.10 eV wider."]}, "run_times": {"this_property": ["r²SCAN+U relaxation in a fixed cell, 9 runs (50 atoms, 96 k-points, spin-polarised): from 2.3 min (2 steps) to 5.2 min (5 steps) on 16 vCPUs (AMD EPYC), summing to 33 min.", "r²SCAN+U single point with band energies, 3 runs (50 atoms, 96 k-points, bands at 48 k-points, spin-polarised): 1.8 to 2.0 min each on 16 vCPUs (AMD EPYC), summing to 5.8 min.", "Together these used 10 vCPU-hours."]}}